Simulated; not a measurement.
{"formula": "Sr3CoTa2O9", "space_group": "P-3m1", "property": "magnetic ordering temperature, exchange couplings and magnons", "method": {"name": "r²SCAN+U (U = 2.3 eV on Co) fit to collinear orders' energies, with a classical Monte Carlo", "program": "The DFT code and UppASD 6.0.2", "known_error": "On oxides and fluorides with a U it was mostly too low, and came within a quarter of the measured ordering temperature for 7 of 9 in our first test but only 1 of 11 in a second, where it gave 0.1 to 2 times the measured one, and it was far too high for a ferromagnetic iodide."}, "notes": ["These values belong to the calculated collinear order, which may well not be the real one, and another order would have others.", "The couplings are from the energies of collinear orders, with the relaxed crystal held. 6 runs were made, in cells of up to 30 atoms. The k-meshes have 24 to 36 points.", "They are fitted to E = −Σ J e·e over pairs of unit vectors, so a positive J favours parallel spins. There are 3 couplings, out to 9.0 Å, which take in those of longer bonds. They have as many terms as there are energies, so nothing tests the fit.", "The model leaves out anisotropy, which can hold a collinear order against a small gain.", "The Curie–Weiss temperature is much rougher than an ordering temperature, and can have the wrong sign where couplings compete.", "A coupling's neighbours are the number of such pairs that an atom of its first site has, on average.", "With the same couplings, quantum spins S would have mean-field and Curie–Weiss temperatures (S + 1)/S times as large as these classical ones.", "With a U the couplings and magnons may still be too strong. Classical spins order too low, which can hide that in the temperature.", "The values leave out spin–orbit coupling.", "The remaining notes are on the crystal's structure and ground state.", "In our tests on oxides, the gap in r²SCAN with a U missed measured ones by 0.5 eV on average, and was about as often too wide as too narrow.", "r²SCAN+U can choose the wrong magnetic order, or give one to a crystal that really has none."], "caution": "Some of these results are doubtful; see the notes after them.", "values": {"neel_temperature_K": null, "mean_field_temperature_K": null, "curie_weiss_temperature_K": -3.3, "model_keeps_the_order": false, "magnon_bandwidth_meV": null, "mean_spins_with_what_they_induce_μB": {"Co": 3.0}, "chief_couplings": [{"pair": "Co–Co", "distance_Å": 5.66, "neighbours": 6, "spins": "67% opposed", "J_meV": -0.07}, {"pair": "Co–Co", "distance_Å": 6.98, "neighbours": 2, "spins": "parallel", "J_meV": -0.01}, {"pair": "Co–Co", "distance_Å": 8.99, "neighbours": 12, "spins": "67% opposed", "J_meV": -0.04}]}, "structure": {"cell": {"a": 5.663, "c": 6.984}, "sites": [["Sr", "1a", 0, 0, 0], ["Sr", "2d", "1/3", "2/3", 0.3406], ["Co", "1b", 0, 0, 0.5], ["Ta", "2d", "1/3", "2/3", 0.8229], ["O", "3e", 0.5, 0, 0], ["O", "6i", 0.17, 0.83, 0.6735]], "relaxed_in": "r²SCAN+U (U = 2.3 eV on Co)", "starting_structure": "a calculated one, made by putting other elements into a structure from the Materials Project or the Crystallography Open Database and relaxing it with the learned potential PET-OMat"}, "ground_state": {"method": "r²SCAN+U", "program": "dft", "energy_above_hull_meV_per_atom": 0, "magnetic_order": "antiferromagnetic"}, "notes_on_the_results": {"notes": ["All of one atom's couplings add up to: Co +0.27 meV. In such a sum each counts as positive where it favours this order. In the model, parallel spins lie 0.56 meV per spin above this order, with the structure held.", "Cooled in UppASD, the model ends in a spiral or canted state, 0.07 meV per spin below this order. That gain is 34.4% of the cooled state's energy. In that state the Co–Co pairs at 5.66 Å that are parallel in this order have a mean cosine of −0.50, and the Co–Co pairs at 8.99 Å that are parallel in this order have a mean cosine of −0.50.", "In a classical Monte Carlo (UppASD) the cooled state orders at 1.1 K, against 1.6 K in mean field. Since that state isn't the collinear order that was calculated, neither of its temperatures is given as a value. The order's stiffness depends on distant couplings, which stand in for all longer ones, so the Monte Carlo's figure is rough."]}, "run_times": {"this_property": ["r²SCAN+U single point, 4 runs (30 atoms, spin-polarised): from 14 s to 25 s (both of those: 36 k-points) on 16 vCPUs (AMD EPYC), summing to 71 s.", "r²SCAN+U single point, 2 runs (30 atoms, 36 k-points, spin-polarised): 21 to 24 s each on 4 vCPUs (AMD EPYC).", "UppASD, classical Heisenberg Monte Carlo temperature scan with the model's ground state (2 spins and 20 couplings per cell, supercells of some thousands of spins): 19 s on 16 vCPUs (Intel Xeon).", "Together these used 27 vCPU-minutes."]}}